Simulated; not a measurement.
{"subject": "Segregation of Cl in place of Al to the coincidence interface of Al-terminated θ-CuAl2(001) with TiN(001)", "series": ["Guests in place of Al at the coincidence interface of Al-terminated θ-CuAl2(001) with TiN(001), in which the guest changes", "Cl in place of Al at the interfaces of CuAl2 (θ phase), in which the other material or the faces that meet changes"], "method": "Plane-wave PAW r²SCAN, at a cutoff of 510 eV, with no spin–orbit coupling, zero-point energy or entropy. The periodic cell has 136 sites and one guest for every 0.72 nm² of the interface, 8.5 Å from its images. Its size is fixed, and its second interface, whose atoms are held, is 15.1 Å away across the CuAl2. The learned potential PET-MAD proposed forms at the interface from 18 starts. r²SCAN relaxed 3 of those forms, mostly the likeliest to be lowest. The perfect crystal, in a cell of 96 sites, was searched likewise. Throughout, the perfect crystal included, the guest replaces one Al atom. It may prefer another sort of site, which isn't compared here. A guest beside a vacancy wasn't tried, and a large one may lie lower there. Nor was it tried on the sites of the TiN or inside that, where it may lie lower. Relaxations ran to 0.015 eV/Å, looser than the program's default, on 5 k-points with a Gaussian smearing of 0.25 eV. Each energy is a single point on 35 k-points, at a smearing of 0.15 eV, with a search for lower electronic states, extrapolated to no smearing. In those the program solves a few k-points and interpolates to the rest, which isn't its default, and the search's trials take a coarser mesh. The other cells' meshes are about as dense. The other methods are such single points on r²SCAN's lowest structures, scaled to their own volume of CuAl2: PBEsol (480 eV, lengths × 1.0011) and RPBE (480 eV, lengths × 1.0199). Neighbours are an element's atoms up to 1.25 times as far as its nearest. A Bader charge is left out where the program warned that the basins are ill-defined. A segregation energy is a form's energy less that of the guest's lowest form in the perfect crystal, so a negative one means that the interface binds it. Whether the guest would dissolve or precipitate isn't tested.", "known_errors": "In our tests on 6 cases at interfaces, twice the area moved the lowest segregation energy by 0.04 eV on average (8% of the mean size, and at most 0.11 eV), and the change in the work of separation by 0.07 eV on average (8% of the mean size, and at most 0.18 eV). Harder searches on other potentials found a form over 0.05 eV lower, in the bulk or at the interface, in none of 20 random cases, and on the faces in 4 of 20. None of those tests had a compound wire or SiO2. ", "lab_check": "Too few measurements could be compared to pass or fail our segregation energies at interfaces. Against the only one, a loosely measured enthalpy at Al's interface with Al₂O₃, r²SCAN bound the guest too weakly, by 57% of the measured size.", "clean_interface": {"method": "r²SCAN", "surface_cells_of_wire_and_partner": [1, 4], "angle_between_their_shortest_lattice_vectors_deg": 0.0, "wire_strain_percent": 0, "partner_principal_strains_percent": [0.3, 0.3], "wire_thickness_A": 15.1, "partner_thickness_A": 8.5, "wire_atoms_in_a_full_layer": 12, "wire_atoms_added_at_the_interface": 0, "wires_outer_layers": [{"atoms": 8, "spacing_from_the_partners_first_layer_A": 2.02}, {"atoms": 4, "spacing_from_the_partners_first_layer_A": 3.23}], "pairs_across_the_interface": {"Al-N": {"shortest_A": 1.96, "within_2.3_A": {"pairs_per_nm2": 11.1, "mean_A": 1.96}}, "Al-Ti": {"shortest_A": 2.92, "within_3.37_A": {"pairs_per_nm2": 44.4, "mean_A": 2.97}}, "Cu-N": {"shortest_A": 3.82}, "Cu-Ti": {"shortest_A": 3.28, "within_3.5_A": {"pairs_per_nm2": 5.6, "mean_A": 3.28}}}, "work_of_separation_J_m2": 1.68, "work_of_adhesion_against_a_perfect_face_J_m2": 1.68, "work_of_parting_one_layer_within_the_wire_J_m2": 2.53, "found_by": "learned potentials' searches over translations and the number of the wire's formula units, with the lowest forms relaxed in r²SCAN. The orientation and termination were chosen, and the interface was kept sharp."}, "in_the_perfect_crystal": [{"form": "in place of Al", "r²SCAN": {"site_without_the_guest": {"neighbours": "4 Cu at a mean 2.56 Å and 11 Al at a mean 3.04 Å", "Voronoi_volume_A3": 15.6}, "guest_off_that_site_A": 1.29, "guest_to_neighbours_A": {"Al": [2.39, 2.39, 2.43, 2.99], "Cu": [2.83, 2.83, 3.42, 3.42, 3.48, 3.48]}, "guest_Voronoi_volume_A3": 18.1, "largest_move_of_the_host_A": 0.47}}], "at_the_interface": [{"form": "in place of Al, 1.4 Å from the plane", "such_places_per_nm2": 11.11, "r²SCAN": {"site_without_the_guest": {"neighbours": "1 N at a mean 1.96 Å and 2 Cu at a mean 2.44 Å", "Voronoi_volume_A3": 15.6}, "guest_off_that_site_A": 1.42, "guest_to_neighbours_A": {"Al": [2.53, 2.68, 2.71], "Ti": [2.58], "Cu": [2.8, 2.82], "N": [2.8, 3.19, 3.21]}, "guest_Voronoi_volume_A3": 18.7, "largest_move_of_the_host_A": 0.5, "guest_Bader_charge_e": -0.93, "segregation_energy_eV": -0.73}}], "lowest_form": {"segregation_energy_eV": {"r²SCAN": -0.73, "PBEsol": -0.58, "RPBE": -0.72}, "agreement": "The methods agree on the sign. In r²SCAN, PBEsol and RPBE the interface binds the guest. They span 0.15 eV, or 21% of the largest."}, "cohesion": {"method": "The cell is parted between its two materials by 13 Å of vacuum, with a dipole correction, and relaxed. The change in the work of separation is the guest's energy on the faces less that in its lowest form at the interface (Rice and Wang's measure), so a positive one strengthens it and a negative one embrittles it. This is ideal brittle parting, with no plasticity, and it matters only as far as the guest gathers there. r²SCAN relaxed 4 of the potential's forms on the faces. The two materials stay joined at the cell's second interface.", "lab_check": "This sort missed its lab check, of the sign of a guest's effect on adhesion. With the guest in the lowest form that counted on either face, r²SCAN (in some cases r²SCAN+rVV10) had the right sign in 12 of 13 cases where it lowers a measured adhesion, and in 6 of 11 where it raises one (3 of 11 before we found values on oxides' faces unsound, and stopped counting them). With the guest kept on the wire's face those were 9 of 13 and 9 of 11. Most of the measurements are loose, and a bare face can be far more reactive than a real one.", "with_the_guest_on_the_face_of_the_wire": {"form": "2.0 Å beyond the outermost plane of the face of CuAl2, with one Al site left empty 2.9 Å away", "r²SCAN": {"site_without_the_guest": {"neighbours": "2 Cu at a mean 2.46 Å and 8 Al at a mean 3.01 Å"}, "guest_off_that_site_A": 2.86, "guest_to_neighbours_A": {"Al": [2.14]}, "largest_move_of_the_host_A": 0.56, "guest_Bader_charge_e": -0.86, "change_in_work_function_eV": 0.57, "segregation_energy_eV": -3.22}, "change_in_work_of_separation_eV_per_guest": {"r²SCAN": -2.49, "PBEsol": -2.35, "RPBE": -2.38}, "at_this_coverage": {"r²SCAN": {"J_m2": -0.55, "percent_of_the_clean_work": -33.0}}, "agreement": "The methods agree on the sign. In r²SCAN, PBEsol and RPBE it lowers the work of separation of the interface. They span 0.14 eV, or 6% of the largest."}, "with_the_guest_on_the_face_of_the_other_material": {"form": "2.4 Å beyond the outermost plane of the face of TiN, with one Al site left empty on the other face", "r²SCAN": {"site_without_the_guest": {"neighbours": "2 Cu at a mean 2.46 Å and 8 Al at a mean 3.01 Å"}, "guest_to_neighbours_A": {"Ti": [2.34]}, "largest_move_of_the_host_A": 0.29, "guest_Bader_charge_e": -0.7, "change_in_work_function_eV": 1.46, "segregation_energy_eV": -2.87}, "change_in_work_of_separation_eV_per_guest": {"r²SCAN": -2.14, "PBEsol": -1.89, "RPBE": -1.97}, "at_this_coverage": {"r²SCAN": {"J_m2": -0.48, "percent_of_the_clean_work": -28.3}}, "agreement": "The methods agree on the sign. In r²SCAN, PBEsol and RPBE it lowers the work of this parting, which isn't the easiest. They span 0.25 eV, or 12% of the largest."}}, "structure": {"about": "The lowest form at the interface, relaxed in r²SCAN, in Å, from the guest outwards. The interface is normal to z.", "cell": [[6.001, 6.001, 0.0], [-6.001, 6.001, 0.0], [0.0, 0.0, 23.593]], "atoms": "Cl 0.00 0.00 0.00; Al -0.23 0.21 -2.51; Ti 0.50 -0.53 2.47; Al 2.37 1.20 0.32; Al -1.23 -2.40 0.33; Cu 0.68 2.54 -0.95; N -0.95 0.93 2.46; Cu -2.57 -0.70 -0.95; N 2.05 0.92 2.26; N -0.94 -2.07 2.26; Al 1.67 -1.70 -2.22; Al 2.42 -2.44 0.29; Ti 0.52 2.36 2.48; Ti -2.38 -0.55 2.48; N 2.05 -2.07 2.25; Cu 3.59 -0.58 -0.83; Cu 0.56 -3.61 -0.83; Al 2.65 1.42 -2.33; Al -1.44 -2.67 -2.33; Al -0.84 3.96 0.38; Al -3.98 0.81 0.38; Ti -2.37 2.35 2.45; Cu 0.58 2.35 -3.39; Cu -2.37 -0.61 -3.39; Al -1.45 3.31 -2.24; Al -3.33 1.43 -2.24; Ti 3.51 -0.61 2.41; Ti 0.58 -3.54 2.41; Al 2.01 3.97 0.43; N 0.57 -0.59 4.48; N -0.93 3.90 2.35; N -3.93 0.91 2.35; Ti -0.94 0.92 4.55; Al 1.57 0.31 -4.66; Al -0.32 -1.59 -4.66; Ti 3.55 2.43 2.49; Cu 3.62 -0.64 -3.37; Cu 0.61 -3.64 -3.37; Ti 2.09 0.91 4.46; Ti -0.93 -2.12 4.46; N 2.06 3.91 2.38; Al -1.47 1.45 -4.67; N 0.57 2.41 4.51; N -2.44 -0.59 4.51; Al 5.13 0.84 0.42; Al 1.51 4.47 -2.38; Ti 2.07 -2.10 4.44; N -2.44 2.42 4.49; N 5.07 0.91 2.37; N 3.57 -0.59 4.48; N 0.57 -3.59 4.48; Al 2.64 -2.66 -4.60; Ti 0.58 5.40 2.47; Ti -0.94 3.93 4.47; Ti -3.95 0.92 4.47; Al 5.62 0.36 -2.25; N 3.57 2.41 4.52; Al 2.65 3.33 -4.63; Cu 0.60 2.37 -5.81; Ti 2.06 3.92 4.49; Cu -2.39 -0.62 -5.81; Al -0.36 4.41 -4.60; Al -4.43 0.33 -4.60; Al 4.55 1.42 -4.60; Ti 0.57 -0.59 6.59; N -0.93 0.91 6.66; Ti 5.08 0.90 4.47; Cu 3.61 -0.63 -5.79; Cu 0.60 -3.64 -5.79; N 2.07 0.91 6.63; N -0.93 -2.09 6.63; Ti 0.57 2.41 6.60; Ti -2.42 -0.59 6.61; Al -0.36 0.34 -7.05; N 0.57 5.41 4.51; N 2.07 -2.09 6.62; Al 1.56 -1.58 -7.01; Ti -2.43 2.41 6.60; Ti 3.56 -0.59 6.60; Ti 0.57 -3.58 6.60; Al 2.63 1.42 -7.02; Al -1.44 -2.66 -7.02; N -0.93 3.91 6.64; N -3.93 0.91 6.64; Ti 3.57 2.41 6.60; Al -1.44 3.34 -7.02; Al -3.36 1.42 -7.01; N 2.07 3.91 6.64; N 5.07 0.91 6.63; Al 1.57 4.41 -7.02; Ti 0.57 5.41 6.60; Cu 0.59 2.39 -8.21; Cu -2.41 -0.61 -8.20; N 0.57 -0.59 8.67; Ti -0.92 0.90 8.71; Cu 3.59 -0.61 -8.19; Cu 0.59 -3.62 -8.19; Ti 2.08 0.92 8.71; Al 5.64 0.34 -7.01; Ti -0.94 -2.10 8.71; N 0.57 2.41 8.69; N -2.43 -0.59 8.69; Ti 2.07 -2.08 8.71; N -2.43 2.41 8.67; N 3.57 -0.59 8.69; N 0.57 -3.59 8.69; Al 1.54 0.35 -9.41; Al -0.37 -1.57 -9.41; Ti -0.94 3.90 8.71; Ti -3.92 0.92 8.71; Al -1.46 1.44 -9.40; N 3.57 2.41 8.67; Ti 2.07 3.92 8.71; Al 2.63 -2.65 -9.41; Ti 5.08 0.90 8.71; N 0.57 5.41 8.67; Al 2.63 3.35 -9.41; Al -0.37 4.44 -9.40; Al -4.46 0.35 -9.40; Al 4.54 1.44 -9.40; Cu 0.58 2.40 -10.59; Cu -2.42 -0.59 -10.59; Cu 0.57 2.41 10.61; Cu -2.43 -0.59 10.61; Cu 3.58 -0.60 -10.58; Cu 0.58 -3.60 -10.58; Cu 3.57 -0.59 10.61; Cu 0.57 -3.59 10.61; Al -0.42 0.40 -11.79; Al 1.57 -1.59 -11.79; Al 2.58 1.41 -11.79; Al -1.43 -2.60 -11.79; Al -1.43 3.40 -11.79; Al -3.42 1.41 -11.79; Al 1.57 4.41 -11.79; Al 5.58 0.40 -11.79"}, "run_times": ["relaxations with the learned potential PET-MAD, which propose the guest's sites, 3 runs (96 to 136 atoms): 79 to 199 s each on 16 vCPUs (AMD EPYC, Intel Xeon).", "r²SCAN relaxation, 23 runs (96 to 136 atoms): 94 to 1,709 s each on 8 vCPUs (AMD EPYC, Intel Xeon).", "r²SCAN single point, with a search for lower electronic states, in the DFT code, 2 runs (96 atoms): 359 to 745 s each on 8 vCPUs (AMD EPYC, Intel Xeon).", "PBEsol stresses of the perfect crystal, for its lattice, in the DFT code (6 atoms): 51 s on 16 vCPUs (AMD EPYC).", "PBEsol single point, with a search for lower electronic states, in the DFT code, 2 runs (96 atoms): 172 to 186 s each on 8 vCPUs (AMD EPYC, Intel Xeon).", "RPBE stresses of the perfect crystal, for its lattice, in the DFT code (6 atoms): 49 s on 16 vCPUs (AMD EPYC).", "RPBE single point, with a search for lower electronic states, in the DFT code, 2 runs (96 atoms): 235 to 327 s each on 8 vCPUs (AMD EPYC, Intel Xeon).", "r²SCAN single point, with a search for lower electronic states, in the DFT code, 6 runs (136 atoms): 523 to 1,457 s each on 16 vCPUs (AMD EPYC, Intel Xeon).", "PBEsol single point, with a search for lower electronic states, in the DFT code, 2 runs (136 atoms): 297 to 371 s each on 16 vCPUs (AMD EPYC, Intel Xeon).", "RPBE single point, with a search for lower electronic states, in the DFT code, 2 runs (136 atoms): 228 to 401 s each on 16 vCPUs (AMD EPYC).", "r²SCAN single point, with a search for lower electronic states, in the DFT code (136 atoms): 48 s on one H200.", "PBEsol single point, with a search for lower electronic states, in the DFT code, 3 runs (136 atoms): 29 to 44 s each on one H100.", "PBEsol single point, with a search for lower electronic states, in the DFT code (136 atoms): 27 s on one H200.", "RPBE single point, with a search for lower electronic states, in the DFT code, 3 runs (136 atoms): 26 to 42 s each on one H100.", "RPBE single point, with a search for lower electronic states, in the DFT code (136 atoms): 24 s on one H200."]}